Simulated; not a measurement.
{"step": "MoF6* → MoF5* + F*", "face": "β-Mo₂N(001)", "about": "Part of a network of reactions for the thermal atomic layer deposition of Mo2N on itself. The slab was cut from the crystal at rev-vdW-DF2's lattice (a = 4.244, c = 7.987 Å), and is 10.3 Å thick, with its lowest 67% of atoms held and Mo and N outermost. In rev-vdW-DF2 it had the lowest surface energy of 12 endings with the film's own formula, of 8 low-index faces that aren't polar, each in its smallest cell. In rev-vdW-DF2's tests of this slab with Cl, CO and an adatom, a finer k-mesh than the energies' moved an energy of adsorption by up to 0.03 eV (1.3%), a wider cell (where the site was the same) by 0.01 eV (0.4%), and more held layers by 0.01 eV (0.6%), where the percentages are of those energies' mean size. In rev-vdW-DF2 3.5% of the bulk crystal's phonon modes are imaginary, down to 125i cm⁻¹, so it may distort, though this slab didn't. By that functional's static energies this ending would take up more N wherever the film is stable, so a lone fragment here binds to a face that would probably be partly covered. Vibrations are taken on a rigid slab, so by the reduced mass the stretch of a bond to one of its N, other than H's, can be a quarter or more too low. The film is taken to be this form of the crystal, though it may grow in another, or be amorphous.", "method": "Plane-wave PAW DFT in our DFT code. rev-vdW-DF2 made the structures and vibrations, from starts that learned potentials proposed, and r²SCAN+rVV10, optB88-vdW and RPBE are single points on those structures. optB88-vdW is close kin to rev-vdW-DF2, so their agreement shows little, and RPBE has no dispersion, so it binds large fragments too weakly. A star marks what is adsorbed. Each fragment is alone in its cell on a clean face, where a film that grows is crowded and rough. Energies are electronic, with no zero-point energy unless they say so. The slab is Mo72N36, with its lowest 72 atoms held, in a cell of 1.08 nm² by 27.5 Å, with a dipole correction. Its k-mesh is 2×2 shifted for structures and 3×3 shifted for energies, which are extrapolated from a Gaussian smearing of 0.2 eV. Each energy had a search for lower electronic states. rev-vdW-DF2's also tested for a magnet, and the other methods have spin only where it found one. Wavenumbers are with the slab held still, so by the reduced mass the stretch of a bond to one of its atoms is too low, by up to about half where that atom is much the lighter. Reactants and products are each at their lowest found, and apart, from runs that aren't among those timed here. For a metal complex that any cycle doses, a whole silane, H2, O2, O3 and N2O, that is only among the forms in which it lands from the gas. Free molecules and solids were relaxed in rev-vdW-DF2 too, in cells and meshes of their own, and each method has one cutoff for them and the slab. Atoms count as bonded within 1.22 times the sum of their covalent radii plus 0.1 Å, and hollows of different stacking aren't told apart.", "search": "The learned potential PET-MAD began 18 scans and 40 guesses with the bonds half made, and refined the lowest, which it also tried at 24 other places. Another learned potential climbed from 32 copies of the lowest tops. DFT tried 4 of the lowest paths, and a lower one may exist. Moves between sites and conformers are taken to be faster than the step. One calculator jumped between all these structures, which is the likely cause of any warning on its trajectory's energy.", "known_errors": ["Against 15 barriers of small molecules on Ru, Rh, Ir and NiAl, derived from measurements (three are those of functionals that match molecular beams, one of them RPBE), the mean absolute error was 0.41 eV (46% of the mean size) in rev-vdW-DF2, 0.50 (55%) in r²SCAN+rVV10, 0.35 (39%) in optB88-vdW and 0.16 (18%) in RPBE. On average rev-vdW-DF2 put the 7 from the gas 0.56 eV (77%) too low, the 5 splittings on the surface 0.29 eV (31%) too low and the 3 recombinations 0.28 eV (22%) too high. In rev-vdW-DF2, 29 differences between them of over 0.2 eV (0.87 on average) were 58% off, and 86% had the right sign. So rev-vdW-DF2 missed our pass mark (0.2 eV and 25%, with differences under 50% off and 85% right in sign). RPBE met it. Trends between faces are barely tested. No measured case had a halogen, a precursor or a large ligand, or was on Mo or a silicide.", "In all 26 whole reactions that were checked against tabulated enthalpies (of metal halides, carbonyls and RuO₄), all four methods put the way from the gaseous precursor to the film too far uphill, by a mean 1.6 to 1.9 eV a molecule (47% to 57% of the mean size). Their spread doesn't show this error, and how it's shared among the steps is unknown.", "A random 162 steps were searched again on PET-MAD alone, about three times as hard and from another seed. In rev-vdW-DF2 its top was over 0.1 eV lower (about 14% of a typical barrier) in 24, and that much higher in 11. Only 10 of the lower ones were converged saddles that lead to the products, and those were at most 0.5 eV lower.", "As a test of the program alone, VASP made r²SCAN+rVV10 single points on the same structures for 1099 steps of smaller fragments without spin. Its barriers differed from our DFT code's by a mean 0.004 eV (0.6% of their mean size), and by at most 0.03."], "outcome": "The top is a saddle that was converged on DFT's forces, with a negative curvature along its mode. DFT relaxations from its two sides gave the structures before and after it. Those could stop at 0.05 eV/Å, so either may be a shelf and no true minimum.", "top_above_the_reactants_eV": {"rev-vdW-DF2": 0.13, "r²SCAN+rVV10": 0.36, "optB88-vdW": 0.18, "RPBE": 0.43, "range": "0.30 eV, 109% of their mean size (0.23 eV without RPBE)"}, "top_above_the_free_molecule_eV": {"rev-vdW-DF2": -3.71, "r²SCAN+rVV10": -4.68, "optB88-vdW": -3.87, "RPBE": -2.15, "range": "2.53 eV, 70% of their mean size (0.97 eV without RPBE)", "signs": "agree"}, "reaction_energy_eV": {"rev-vdW-DF2": -2.26, "r²SCAN+rVV10": -2.28, "optB88-vdW": -2.19, "RPBE": -2.12, "range": "0.16 eV, 7% of their mean size (0.09 eV without RPBE)", "signs": "agree"}, "rates": {"about": "By transition-state theory, at kT/h over the highest in free energy of the top and the two sides, with no tunnelling, diffusion or count of equivalent paths. Where two fragments meet, a constant is per site, and is to be multiplied by both coverages. The adsorbate's atoms vibrate harmonically on a rigid slab, with imaginary modes and those under 50 cm⁻¹ raised to that, which understates the entropy of what is loosely bound.", "°C": [200, 300, 400], "forward": {"rev-vdW-DF2_zero_point_change_to_the_top_eV": -0.01, "rev-vdW-DF2_prefactor_over_the_top_at_300_°C_per_s": "1.6e+12", "log10_rate_constant_per_s": {"rev-vdW-DF2": [10.9, 11.1, 11.3], "r²SCAN+rVV10": [8.5, 9.1, 9.6], "optB88-vdW": [10.3, 10.6, 10.9], "RPBE": [7.7, 8.5, 9.0], "range": [3.2, 2.6, 2.3], "range_without_RPBE": [2.4, 2.0, 1.7]}}, "backward": {"rev-vdW-DF2_zero_point_change_to_the_top_eV": -0.02, "rev-vdW-DF2_prefactor_over_the_top_at_300_°C_per_s": "6.8e+12", "log10_rate_constant_per_s": {"rev-vdW-DF2": [-12.5, -8.1, -4.9], "r²SCAN+rVV10": [-15.1, -10.2, -6.7], "optB88-vdW": [-12.3, -7.9, -4.8], "RPBE": [-14.2, -9.4, -6.1], "range": [2.8, 2.3, 1.9], "range_without_RPBE": [2.8, 2.3, 1.9]}}, "from_the_gas": {"about": "Of an ideal gas that is trapped at every collision, and then either leaves or takes this step, on 15 sites a nm².", "collisions_per_site_and_s_at_10_Pa": [5600.0, 5100.0, 4700.0], "log10_chance_per_collision": {"rev-vdW-DF2": [0.0, 0.0, 0.0], "r²SCAN+rVV10": [0.0, 0.0, 0.0], "optB88-vdW": [0.0, 0.0, 0.0], "RPBE": [0.0, 0.0, 0.0], "range": [0.0, 0.0, 0.0], "range_without_RPBE": [0.0, 0.0, 0.0]}}}, "in_rev-vdW-DF2": {"apart": {"MoF6*": "Mo to 4 Mo; F to 1 Mo (×4)", "MoF5*": "Mo to 4 Mo; F to 1 Mo (×4)", "F*": "F to 1 Mo"}, "along_the_path": {"before": {"eV_against_the_top_on_the_structures_mesh": -0.09, "parting_Mo1–F3_Å": 2.19, "bonded": "Mo to 4 Mo and 1 N; F to 1 Mo (×4)"}, "top": {"eV_against_the_top_on_the_structures_mesh": 0.0, "parting_Mo1–F3_Å": 2.68, "bonded": "Mo to 3 Mo and 1 N; F to 1 Mo (×4)"}, "after": {"eV_against_the_top_on_the_structures_mesh": -0.03, "parting_Mo1–F3_Å": 3.01, "bonded": "Mo to 3 Mo and 1 N; F to 1 Mo (×4)"}}, "at_the_top": {"bonds_to_the_slab_Å": {"Mo1–N(s)": [2.13], "Mo1–Mo(s)": [2.57, 2.97, 3.31], "F3–Mo(s)": [1.96], "F4–Mo(s)": [2.1], "F5–Mo(s)": [2.12], "F6–Mo(s)": [2.09]}, "own_bonds_Å": {"Mo1–F2": 1.91, "Mo1–F4": 2.04, "Mo1–F5": 2.04, "Mo1–F6": 2.12, "Mo1–F7": 1.89}, "bader_charge_e": -1.6, "bader_charges_e": {"Mo1": 2.2, "F2": -0.61, "F3": -0.66, "F4": -0.64, "F5": -0.66, "F6": -0.67, "F7": -0.57}, "work_function_eV": {"clean": 4.15, "with_it": 5.66}, "d_band_centre_of_the_bonded_atoms_when_clean_eV": -0.3, "moment_of_the_cell_μB": 0.23, "largest_move_of_a_slab_atom_Å": 0.18, "wavenumbers_cm-1": "120i 61 83 110 123 159 176 194 229 242 255 290 320 330 348 411 418 467 479 548 626", "structure_Å": "Mo1 0.00 0.00 1.84; F2 -0.22 1.81 2.39; F3 -1.57 -2.17 1.73; F4 1.94 0.65 1.84; F5 -2.01 0.33 1.70; F6 1.06 -1.82 1.69; F7 0.25 -0.39 3.67; Mo(s) 1.26 -2.13 -0.36; Mo(s) -1.81 0.87 -0.35; N(s) -0.37 -0.69 -0.14; Mo(s) 1.34 0.88 -0.17; Mo(s) -1.84 -2.27 -0.20"}}, "notes": ["MoF6* is taken as it lands from the gas, with no full bond from its Mo to the slab. A form with one may be much lower, and may be the one in which it lands on another face."], "doubts": ["Some of these results are doubtful; see the notes after them."], "notes_on_the_results": {"doubts": ["MoF6* has a moment in r²SCAN+rVV10 that differs from rev-vdW-DF2's by over 2 μB, so that energy may include the slab's own magnetism.", "MoF5* has a moment in r²SCAN+rVV10 that differs from rev-vdW-DF2's by over 2 μB, so that energy may include the slab's own magnetism.", "The top has a moment in r²SCAN+rVV10 that differs from rev-vdW-DF2's by over 2 μB, so that energy may include the slab's own magnetism."]}, "run_times": ["a search for a fragment's poses with the learned potential PET-MAD (115 atoms): 1,645 s on 16 vCPUs (Intel Xeon).", "a search for a step's saddles with the learned potential PET-MAD (115 atoms): 1,221 s on 16 vCPUs (AMD EPYC).", "rev-vdW-DF2 search for a saddle and its ends in our DFT code, with the learned potential PET-MAD choosing the steps, 2 runs (115 atoms): 924 to 2,222 s each on 16 vCPUs (AMD EPYC, Intel Xeon).", "rev-vdW-DF2 relaxation of a slab in our DFT code (108 atoms): 56 s on 16 vCPUs (AMD EPYC).", "rev-vdW-DF2 single point on a slab in our DFT code, with a search for lower electronic states, 2 runs (108 atoms): 31 to 1,487 s each on 16 vCPUs (AMD EPYC, Intel Xeon).", "r²SCAN+rVV10 single point on a slab in our DFT code, with a search for lower electronic states (108 atoms): 227 s on 16 vCPUs (AMD EPYC).", "optB88-vdW single point on a slab in our DFT code, with a search for lower electronic states (108 atoms): 95 s on 16 vCPUs (Intel Xeon).", "RPBE single point on a slab in our DFT code, with a search for lower electronic states (108 atoms): 122 s on 16 vCPUs (Intel Xeon).", "searches for saddles and their ends with a learned potential, and not DFT (115 atoms): 24 s on one shared H100.", "rev-vdW-DF2 single point on a slab in our DFT code, with a search for lower electronic states (115 atoms): 671 s on 32 vCPUs (Intel Xeon).", "r²SCAN+rVV10 single point on a slab in our DFT code, with a search for lower electronic states (115 atoms): 1,237 s on 32 vCPUs (AMD EPYC).", "optB88-vdW single point on a slab in our DFT code, with a search for lower electronic states (115 atoms): 683 s on 32 vCPUs (Intel Xeon).", "RPBE single point on a slab in our DFT code, with a search for lower electronic states (115 atoms): 501 s on 32 vCPUs (Intel Xeon).", "rev-vdW-DF2 force constants of an adsorbate by finite differences in our DFT code, 2 runs (115 atoms): 1,040 to 1,400 s each on 16 vCPUs (AMD EPYC, Intel Xeon)."]}